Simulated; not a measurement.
{"formula": "Ti5MnFe4", "space_group": "P4/mmm", "property": "optical response and colour of a metal", "method": {"name": "r²SCAN", "program": "dft", "known_error": "In our tests on 21 metals, its reflectance near 633 nm missed the measured one by 4 percentage points in the median, but by 19 to 28 in copper, TiN and AuAl₂, and in an earlier test by 38 in VN."}, "notes": ["The spectrum is that of independent particles, without local fields or spin–orbit coupling. The free electrons' damping isn't calculated, but taken as 0.1 eV. The transitions between bands are smeared by 0.1 eV, and their lifetimes, which would smooth peaks and dips, are left out.", "A reflectance is a flat surface's at normal incidence, and the colour is that of its mirror reflection in daylight. They and ε are means over polarisations. The film is free-standing and has that mean ε, and the sunlight is AM1.5G. The sphere is far smaller than the wavelength, and a value for a range is a mean over photon energy.", "These are the figures of the magnetic order that is given, and can change much with that order. The plasma energy and colour can be far off if the moments are false.", "The lowest plasmon is taken as the first energy at which ε₁ rises through zero with an ε₂ under 2, or under 5 if that zero is sharp. The strongest peak of energy loss can lie far higher. Over 8 eV ε₁ often grazes zero, so the plasmon can be many eV wide, and another zero could have counted. Its energy hasn't been tested against measurement.", "The remaining notes are on the crystal's structure and ground state.", "r²SCAN puts the magnetic metals Cr, Fe and Co too low in energy beside many of their compounds, so one that has been made can seem unstable, most of all where that element is among its competing phases.", "r²SCAN can give a metal moments that are too large, or that the real one lacks, and can choose the wrong order."], "caution": "The crystal's structure or ground state is in some doubt; see the notes after the results.", "values": {"unscreened_plasma_energy_of_free_electrons_eV": 3.84, "least_unscreened_plasma_energy_over_polarisations_eV": 3.34, "polarisation_of_plasmon_and_onset": "across c", "lowest_plasmon_eV": 10.33, "interband_onset_eV": null, "reflectance_percent": {"450 nm": 58, "550 nm": 58, "633 nm": 58, "650 nm": 58}, "permittivity_at_633_nm": {"ε1": 18, "ε2": 36}, "interband_ε2": {"0.5 eV": 24, "0.75 eV": 13, "1 eV": 19, "1.25 eV": 23, "1.5 eV": 24, "2 eV": 35, "3 eV": 32, "5 eV": 11}, "colour_CIELAB": {"L*": 81, "a*": 1, "b*": 0, "C*": 1}, "sunlight_absorbed_by_an_opaque_piece_percent": 44, "daylight_through_a_10_nm_film_percent": 12, "width_of_hyperbolic_range_eV": 0.0, "absorption_of_a_small_sphere_in_water_um2_per_um3": {"400 to 700 nm": 6.9, "700 to 1350 nm": 2.8}, "mean_interband_ε2_from_800_to_2500_nm": 20}, "structure": {"cell": {"a": 2.942, "c": 14.763}, "sites": [["Ti", "1a", 0, 0, 0], ["Ti", "2g", 0, 0, 0.1996], ["Ti", "2g", 0, 0, 0.3992], ["Mn", "1d", 0.5, 0.5, 0.5], ["Fe", "2h", 0.5, 0.5, 0.099], ["Fe", "2h", 0.5, 0.5, 0.297]], "relaxed_in": "r²SCAN", "starting_structure": "a calculated one from the Open Quantum Materials Database"}, "ground_state": {"method": "r²SCAN", "program": "dft", "energy_above_hull_meV_per_atom": 7, "magnetic_order": "ferromagnetic", "kind_of_order_is_decided_in_this_method": false}, "notes_on_the_results": {"notes": ["The free electrons' plasma energy is 3.84 eV (4.1 across c and 3.3 along c). The plasmon is given for light polarised across c, where the crystal conducts best. That polarisation's ε₁ first rises through zero at 0.73 eV, but with an ε₂ of 17 that is too damped to count as a plasmon. The lowest zero that is sharp, or has little loss, is the plasmon at 10.33 eV.", "Up to 8 eV, the mean ε₂ of the transitions between bands has local peaks of 35 at 2.0 eV, 27 at 4.3 eV and 4.0 at 7.2 eV. For light polarised across c, the ε₂ of the transitions between bands is already over 1 at 0.3 eV, the lowest energy that is looked at, so no onset is given. A clear window, in which it stays under 1 just above the plasmon, is looked for only where the plasmon lies under 5 eV.", "Between 0.5 and 5 eV, a small sphere of it in water absorbs with its most prominent peak at 3.84 eV, where its cross-section for each volume is 22 μm² per μm³ and ε is −2.1 + 18i for the polarisation that absorbs most. By 5 eV that cross-section has risen further, to 28. The sphere's plasmon needs ε₁ near −3.5 and a small ε₂.", "From 0.66 eV to 0.73 eV, ε₁ is negative for one polarisation and positive for another. But to count as hyperbolic it has to be larger in size than ε₂ in both, and no such range is 0.05 eV wide. Within that stretch it comes nearest at 0.69 eV, where ε is −6.0 + 19i across c and 4.6 + 15i along c.", "The remaining notes are on the crystal's structure and ground state.", "The magnetic order is undecided, since the lowest states are too close to rank with confidence."]}, "run_times": {"this_property": ["r²SCAN single point with independent-particle optics (10 atoms, 676 k-points, 91 empty bands, k·p interpolation between the k-points, spin-polarised): 61 min on 4 vCPUs (AMD EPYC)."]}}